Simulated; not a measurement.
{"material": "amorphous Ge₂₇Se₅₀S₂₃", "nominal_atomic_percent": {"Ge": 27.0, "S": 23.0, "Se": 50.0}, "how_its_cells_were_made": "A learned potential (a NEP) cooled 6 melts of about 100 atoms (starting temperature 1200 K) at 0.7 K/ps, under 0.3 GPa, and another, PET-MAD, annealed them. VASP, in r²SCAN+rVV10 without spin, then relaxed each glass's atoms and volume at 0 K. The melts were cooled under a load, which was chosen to bring six trial glasses near their measured densities. So fast a quench leaves more disorder than a real glass has, and the composition may really crystallise or unmix.", "cells": 6, "density": {"method": "The volume that VASP's r²SCAN+rVV10 gave after the learned potential's quench.", "known_error": "It was about 4% under the measured density in 32 chalcogenide glasses and films.", "g_per_cm3": 3.66}, "thermal_conductivity": {"method": "Calculated by the harmonic theory of Allen and Feldman, in r²SCAN+rVV10 without spin, by our plane-wave PAW DFT code. That relaxed each cell's atoms again at its volume, to 0.003 eV/Å, and found its force constants by perturbation theory, at 300 eV and Γ. They were interpolated to 4×4×4 wavevectors, with the long-ranged forces of the Born charges. A mode's diffusivity sums its couplings to the others by the heat flux, and we gave that sum's delta function a Gaussian's standard deviation of 0.47 to 0.49 meV, which is four spacings of the lower half of the modes. The modes have Bose–Einstein statistics, and the structure is frozen at every temperature. Anharmonicity, the long free paths of sound waves, any electrons' heat and a film's interfaces are left out.", "known_error": "It usually reads low, and it failed its check on changes. For about 35 chalcogenide glasses and films at room temperature, it gave a median of about 0.75 of the measured value, and 0.6 to 1.15 for eight in ten. Most bulk selenides read about 0.7, as did Ge₂Sb₂Te₅, the best-measured film, while one laboratory's films and two Te-rich glasses mostly read high. It followed the changes among bulk Ge–Ga–Se glasses, but among like tellurides it did worse than assuming none. Other temperatures are unchecked, and many such glasses soften or crystallise below 600 K.", "numerical_tests": "In tests on about ten chalcogenide cells, another k-point moved the value at 300 K by up to 4%, and the recommended 500 eV by about 1% at most. Leaving out the Born charges' forces lowered it by 2 to 6%. VASP's force constants, with our own sum, gave 7% more in one cell. Twice the atoms moved GeSe₂'s by −1 ± 3%.", "cautions": ["Some of these results are doubtful; see the notes after them."], "at_300_k_w_per_m_k": 0.142, "its_standard_error_over_the_cells": 0.005, "by_cell_at_300_k_w_per_m_k": {"1": 0.137, "2": 0.151, "3": 0.131, "4": 0.15, "5": 0.128, "6": 0.158}, "thermal_diffusivity_at_300_k_mm2_per_s": 0.112, "by_temperature_w_per_m_k": {"100 K": 0.125, "150 K": 0.134, "200 K": 0.138, "250 K": 0.141, "300 K": 0.142, "400 K": 0.144, "500 K": 0.144, "600 K": 0.145}, "notes_on_the_results": {"cautions": ["In cells 1 and 4, some interpolated modes away from Γ are imaginary, and are left out."]}}, "minimum_thermal_conductivity": {"method": "Cahill and Pohl's formula, for comparison, with the speeds of sound from Voigt's averages of VASP's r²SCAN+rVV10 elastic constants. For those a learned potential proposed how the ions follow a strain.", "known_error": "It reads high. For about 35 chalcogenides, the value at 300 K was a median 1.3 times the measured one, and 1.1 to 2.1 for eight in ten. Such cells' Young's moduli average about 14% under the measured ones, so the speeds are probably a little low.", "longitudinal_and_transverse_speeds_km_per_s": [2.15, 1.16], "at_300_k_w_per_m_k": 0.25, "at_high_temperature_w_per_m_k": 0.26}, "thermodynamics": {"method": "Our harmonic sums over the same r²SCAN+rVV10 modes of our DFT code, at constant volume.", "known_error": "They weren't checked against measurements. They leave out anharmonicity, expansion, the glass transition and the configurational entropy.", "heat_capacity_j_per_g_k": {"100 K": 0.23, "150 K": 0.285, "200 K": 0.316, "250 K": 0.335, "300 K": 0.346, "400 K": 0.358, "500 K": 0.364, "600 K": 0.367}, "vibrational_entropy_at_300_k_j_per_k_and_mole_of_atoms": 37.2, "zero_point_energy_mev_per_atom": 33.1}, "vibrations": {"method": "Our sums over the same harmonic r²SCAN+rVV10 modes and Allen–Feldman diffusivities of our DFT code, with the cells pooled. A participation ratio is 1 where all atoms share a mode's energy equally.", "known_error": "They weren't checked against measurements. In four cells of various glasses, VASP's wavenumbers agreed within about 5 cm⁻¹ (root mean square). So small a cell describes the lowest band poorly, and overstates a localised mode's participation ratio.", "columns": ["per cent of the modes", "their mean diffusivity in mm²/s", "per cent of the conductivity at 300 K", "their mean participation ratio at Γ", "per cent of the infrared intensity at Γ, by the Born charges of every cell"], "by_wavenumber_per_cm": {"0 to 50": [13.8, 0.309, 41.1, 0.41, 0.4], "50 to 100": [21.6, 0.168, 34.6, 0.41, 2.2], "100 to 150": [16.2, 0.089, 13.6, 0.34, 4.6], "150 to 200": [7.0, 0.041, 2.6, 0.16, 3.4], "200 to 250": [9.2, 0.013, 1.0, 0.11, 9.5], "250 to 300": [13.6, 0.034, 3.9, 0.14, 28.8], "300 to 350": [6.7, 0.02, 1.1, 0.08, 19.3], "350 to 400": [9.3, 0.028, 1.9, 0.07, 27.7], "400 to 450": [2.5, 0.006, 0.1, 0.04, 4.1], "450 to 500": [0.1, 0.0, 0.0, 0.02, 0.0], "500 to 550": [0.1, 0.0, 0.0, 0.02, 0.1]}}, "dielectric_response": {"method": "Perturbation theory in r²SCAN+rVV10 by our DFT code, on one shifted k-point, with the ions' part from the harmonic modes at Γ. One soft mode can dominate that part in a cell, so these are medians over every cell.", "known_error": "These weren't checked against measurements, and defect levels in a quenched cell's gap can inflate them. In 99 chalcogenide cells the electronic constant was a median 6% above that of a method in VASP, and the static one 9%.", "electronic_dielectric_constant": 5.41, "static_dielectric_constant": 6.96, "mean_born_charges_e": {"Ge": 2.41, "S": -1.24, "Se": -0.72}}, "run_times": ["r²SCAN+rVV10 relaxation, perturbation theory with a field and Allen–Feldman sums in our DFT code, 6 runs (100 atoms): 878 to 1,030 s each on 16 vCPUs (AMD EPYC)."]}